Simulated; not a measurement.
{"formula": "CaP5", "space_group": "P2_1/m", "property": "electric field gradients and quadrupole couplings", "method": {"name": "r²SCAN", "program": "dft", "known_error": "In our tests on 74 crystals, 83 quadrupole couplings of various elements lay typically 10% from the measured ones, and within 25% four times in five, though small ones can be far off."}, "notes": ["The gradients are for atoms at rest. Vzz is the tensor's principal value of largest size. A coupling is the size of eQVzz/h, for the isotope's tabulated quadrupole moment Q (Stone, IAEA, INDC(NDS)-0833, 2021). A site's number counts its element's sites in the structure's order."], "caution": "Some of these results are doubtful; see the notes after them.", "structure": {"cell": {"a": 4.832, "b": 9.686, "c": 5.487, "beta": 104.74}, "sites": [["Ca", "2e", 0.0576, 0.25, 0.3743], ["P", "2e", 0.2835, 0.25, 0.9213], ["P", "4f", 0.3144, 0.5578, 0.4095], ["P", "4f", 0.3786, 0.5922, 0.0306]], "relaxed_in": "r²SCAN", "starting_structure": "a calculated one from the Alexandria database"}, "values": {"sites": {"Ca": {"Vzz_1e21_V_per_m2": -2.76, "asymmetry": 0.07, "Vzz_axis": "along c", "isotope": "43Ca", "quadrupole_coupling_size_MHz": 2.72, "highest_NQR_line_MHz": 0.583}, "P1": {"Vzz_1e21_V_per_m2": -12.7, "asymmetry": 0.49}, "P2": {"Vzz_1e21_V_per_m2": 5.72, "asymmetry": 0.62}, "P3": {"Vzz_1e21_V_per_m2": -8.04, "asymmetry": 0.22}}}, "ground_state": {"method": "r²SCAN", "program": "dft", "energy_above_hull_meV_per_atom": 61, "magnetic_order": "none"}, "notes_on_the_results": {"notes": ["At P1, P2 and P3, a coarser mesh of k-points may change the gradient by up to a quarter, or by 0.04 × 10²¹ V/m² where it is small.", "The remaining notes are on the crystal's structure and ground state.", "Another structure of this formula, one built by analogy with a form of YbP₅, in space group P2_1, lies 16 meV per atom below the crystal."]}, "run_times": {"this_property": ["r²SCAN single point with electric field gradients, 2 runs (12 atoms): 7 s (384 k-points) and 11 s (780 k-points) on 16 vCPUs (AMD EPYC)."]}}